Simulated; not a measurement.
{"formula": "C4H6CdO2S4", "space_group": "C2/c", "property": "lattice thermal conductivity", "of": {"temperature_K": 600}, "method": {"name": "the phonons' Boltzmann equation with three-phonon, four-phonon and isotope scattering, and wave-like tunnelling between branches, on forces from r²SCAN+rVV10", "program": "The DFT code, phono3py 4.13 and FourPhonon 1.3, with our own scripts for the force constants", "known_error": "In our tests near 300 K, some in PBEsol, crystals that were too anharmonic for this method or had imaginary modes came out at 0.3 to 4 times the measured value."}, "notes": ["An element's sites are numbered in the order in which the structure lists them.", "Wavevectors q are in the reciprocal axes of the conventional cell.", "The remaining notes are on the crystal's structure and ground state.", "The gap in r²SCAN+rVV10 is typically 20 to 30% too narrow, by our tests."], "caution": "Some of these results are doubtful; see the notes after them.", "values": {"conductivity_W_per_m_K": null}, "structure": {"cell": {"a": 18.886, "b": 3.946, "c": 12.402, "beta": 108}, "sites": [["Cd", "4c", 0.25, 0.25, 0], ["H", "8f", 0.0115, 0.1466, 0.8697], ["H", "8f", 0.0376, 0.4587, 0.1651], ["H", "8f", 0.0839, 0.1542, 0.72], ["C", "8f", 0.0422, 0.2722, 0.6486], ["C", "8f", 0.1263, 0.3636, 0.543], ["O", "8f", 0.0632, 0.23, 0.5471], ["S", "8f", 0.145, 0.288, 0.4173], ["S", "8f", 0.183, 0.4101, 0.1509]], "relaxed_in": "r²SCAN+rVV10", "starting_structure": "a measured one from the Crystallography Open Database"}, "ground_state": {"method": "r²SCAN+rVV10", "program": "dft", "energy_above_hull_meV_per_atom": 229, "magnetic_order": "none"}, "notes_on_the_results": {"notes": ["The conductivity isn't settled, since the calculation gives its phonons a mean width of 51.8% of their frequencies, counting none as over 100%, which is too wide for the method, whose limit is 8%. That width may be the method's error, since the crystal has stiff bonds, with phonons up to 3153 cm⁻¹, and where such bonds swing, as in a molecular ion, this method can overstate four-phonon scattering. Without four-phonon scattering, whose calculated rates are unsure once they are so high, the mean width would be 7.3%. The fitted force constants give no imaginary phonon.", "Much of the heat would pass by tunnelling between modes, which this method overestimates in a crystal of weakly bound layers, chains or molecules. The solution itself came to 1.88 W/(m K), as a mean over directions. That and the figures below may be far off, and count as no values. In our tests, crystals that were too anharmonic mostly came out at 0.4 to 0.9 times their measured conductivities, but CuI at 4 times. The force constants were fitted to the forces in 70 randomly displaced supercells, with Born charges found by perturbation theory with r²SCAN.", "By direction, the solution came to 1.88 W/(m K) along a, 2.16 along b and 1.36 along c, and its principal values are 1.27, 2.16 and 2.21. The lowest lies 18° from c. The lowest isn't settled, since much of it is tunnelling between modes, which this method overestimates across weakly bound layers or chains. The middle principal value, 2.16, may be too high, since 95% of it is tunnelling between modes, which this method overestimates across weakly bound chains or molecules.", "The heat capacity is 2.26 MJ/(m³ K). In displacements as large as classical thermal motion's, the cubic forces are 20% of the harmonic ones. The strongest bonds set that figure, which says little of a loosely held atom. Over all the modes, most of which carry little heat, the phonons' widths are on average 51.8% of their frequencies, and would be 7.3% without four-phonon scattering. Four-phonon collisions make 53% of the scattering of those that carry the heat.", "Half of the heat is carried by phonons below 28 cm⁻¹, and nine tenths below 71, in a spectrum that reaches 3153 and whose widest gap runs from 1481 to 3032. Half is carried by free paths of over 2.4 nm, in modes that hold 0.39% of the heat capacity. Half is carried by phonons that are faster than 1.6 km/s, and half by those that live longer than 1.4 ps. These medians follow whichever modes still carry the heat, so more scattering can raise them.", "By frequency, in steps of 20 cm⁻¹ from zero, the shares of the heat are 29, 42, 16, 5, 2, 1 and 1%, with 5% above 140. By branch, counted from the lowest at each wavevector, the first 6 carry 29, 25, 14, 5, 8 and 8%, and the other 96 together 12%.", "These are the 8 modes with the largest shares of the heat on this mesh of 162 wavevectors, each with its number of equivalent wavevectors, its frequency, speed and lifetime, and their joint share: branch 2 at q = (0, 0, 1/3), ×2, 18 cm⁻¹, 1.8 km/s, 6.7 ps, 5.8%; branch 3 at q = (1/3, 0, 0), ×2, 22 cm⁻¹, 3.1 km/s, 4.0 ps, 5.8%; branch 1 at q = (1/3, 0, 0), ×2, 12 cm⁻¹, 2.0 km/s, 8.8 ps, 5.1%; branch 1 at q = (0, 0, 1/3), ×2, 17 cm⁻¹, 1.6 km/s, 6.9 ps, 4.6%; branch 2 at q = (1/3, 1/9, 0), ×4, 21 cm⁻¹, 1.8 km/s, 2.5 ps, 3.6%; branch 1 at q = (0, 1/9, 1/3), ×4, 24 cm⁻¹, 1.8 km/s, 2.6 ps, 3.5%; branch 1 at q = (0, 1/9, 0), ×2, 16 cm⁻¹, 1.7 km/s, 4.4 ps, 3.5%; branch 2 at q = (1/3, 0, 0), ×2, 14 cm⁻¹, 2.1 km/s, 4.2 ps, 2.9%. The modes nearest Γ also stand for the longer waves that the mesh misses, so their shares, and those of the lowest frequencies, depend on the mesh. The four-phonon rates are sampled at random, so the lifetime and share of a mode that is scattered mostly that way can be far off.", "It would be 9% higher without four-phonon scattering, the same with one isotope of each element, and the same by relaxation times. Tunnelling between modes gives 95% of it, or 1.8 W/(m K), which is left out of the shares of the heat above. In grains of 100 nm, whose walls scatter every phonon, it is 1.88 W/(m K), or 100% as much. That includes 1.8 W/(m K) of tunnelling, which was calculated again with the walls' scattering added to the modes' widths. Of the heat in those grains, tunnelling aside, half is carried below 29 cm⁻¹ and nine tenths below 74, and the lowest three branches carry 67%. Tunnelling isn't calculated again for the mean values without four-phonon scattering and with one isotope of each element, but is held at 1.8 W/(m K).", "By the fitted force constants, the lowest optical mode at Γ is 32 cm⁻¹, moving the atoms mostly along b, with 61% of its kinetic energy on Cd and 27% on S (18% on S1); and the lowest mode of the waves that double the cell, at q = (0, 0, 1/2), is 23 cm⁻¹, moving the atoms mostly along b, with 47% of its kinetic energy on Cd, 34% on S (19% on S1 and 15% on S2) and 10% on C. Under 40 cm⁻¹ the fit can be off by tens of cm⁻¹, and can hide a weak instability. A mode can be low because its atoms are heavy, so these shares needn't show which atom is held most loosely.", "At 600 K its phonons are strongly damped. Heat then also shifts their frequencies, which is left out, and can change the value by a third or more. The widths and the four-phonon share may be too high, and the conductivity too low, since the crystal has stiff bonds, with phonons up to 3153 cm⁻¹, and where such bonds swing, as in a molecular ion, this method can overstate four-phonon scattering. Hydrogen's zero-point motion is large, and its effect on the force constants is left out. In our test, r²SCAN gave LiH 1.5 times its measured conductivity, and NaH 3 times a pressed pellet's.", "A separate calculation of its harmonic spectrum, by frozen waves, found no imaginary mode at its own wavevectors."]}, "run_times": {"this_property": ["Drawing of randomly displaced supercells: 3 s on 4 vCPUs (Intel Xeon).", "r²SCAN+rVV10 single point, 74 runs: from 4 s (102 atoms, 2 k-points) to 27 s (170 atoms, 4 k-points) on 16 vCPUs, summing to 17 min.", "r²SCAN DFPT permittivity and Born charges with their ground state (34 atoms, 40 k-points, further k-points of its own for the field's response): 38 s on 16 vCPUs (Intel Xeon).", "phono3py and FourPhonon, phonon Boltzmann transport with three-phonon scattering and randomly sampled four-phonon processes, after a fit of force constants to given forces (34 atoms, 162 three-phonon q-points): 14 min on 16 vCPUs (Intel Xeon).", "Together these used 8.4 vCPU-hours."]}}